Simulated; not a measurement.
{"property": "XPS core-level shifts at a defect", "host": "germanium", "formula": "Ge", "space_group": "Fd-3m", "defect": "N on a site of Ge next to Sb on a site of Ge", "symbol": "N_Ge–Sb_Ge(0)", "charge": 0, "series": ["Core-level shifts of Sb in germanium", "Core-level shifts of N in germanium", "Core-level shifts of the host's atoms around a guest on a site of Ge next to Sb on a site of Ge in germanium"], "method": "Every value is calculated by DFT, and not measured, in the plane-wave PAW program VASP 6.6.1. The cell has 216 sites, on the measured lattice (at 298 K, doi:10.1107/S0021889875010965), with one mean-value k-point, a cutoff of 410 eV, a finer grid for the density than usual and the PAW files Ge_GW, N and Sb_d_GW. The Ge that gets a hole has Ge_d_GW instead, whose d shell is in the valence, both with the hole and without, but not in the relaxation or the table of atoms. The start is the lowest state of this charge in an earlier search of many sites, shapes and spins, in r²SCAN and HSE06. Its relaxation is in the meta-GGA r²SCAN, as a closed shell. That state's bonds, charges and core levels are used to choose at most three atoms, within 5.5 Å of the defect. On that structure, r²SCAN, the screened hybrid HSE06 and the GGA PBEsol give each one's binding energy as the difference of two total energies (ΔSCF), without and with a whole core hole. Its electron leaves the cell, the valence electrons relax, and the atoms and the other core electrons are held. The hole has no spin, and there is no spin–orbit coupling. Such an energy holds a constant of the PAW file, so only its shift is given, from a reference in the same supercell. Our own code aligns each cell with the perfect one by its far atoms' core levels, and takes out the potential of a charged defect's images, as Kumagai and Oba's point charges (Phys. Rev. B 89, 195205) in the crystal's calculated static permittivity. Bader charges are from critic2, with the smooth valence density summed in the whole density's basins, so they can differ from all-electron ones. The warm-ups start from neutral atoms' density, which in a charged cell draws a harmless warning from VASP's mixer (BRMIX).", "definitions": "A positive shift is to a higher binding energy. It's that between two peaks of one sample, with one Fermi level, in the limit of few defects. A defect that moves the Fermi level also moves all the peaks together, which isn't counted. A charged defect's own potential is counted, with no screening by free carriers or by a nearby defect of the other sign. The initial-state part is from the Kohn–Sham core level in the ground state, and the screening part is the rest, which is negative where the electrons screen the hole better than at the reference. The final state is the one that an SCF with a closed shell reached, and there are no satellites, widths or intensities. Few atoms lie beside a dilute defect, so a shift doesn't show that its peak could be seen. A small v is a vacancy.", "lab_check": "This method missed its lab check, whose mark was a mean miss of 25%. On 36 shifts of a host's atom with one or two known bonds changed, r²SCAN's mean miss was 0.63 eV, or 56% of the measured shifts' mean size (59% in HSE06 and 52% in PBEsol). Of the 34 that were measured at 0.3 eV or more, it gave 33 the right sign and 1 almost no shift, but it gave the smaller shift of Si–H in silicon the wrong sign. All are lines of O, C, Si, Ge or As, so no metal's line was checked, and none was measured at a lone defect in a bulk crystal. They are of the same bond at a surface, at an interface or in a film, where its strain, screening and charge differ. Our shift was too large in 13 of the 14 where our defect was charged (mostly O–H), and too small in 15 of the 22 where it was neutral. On 6 shifts between two forms of a guest, mostly in heavily doped or implanted samples, r²SCAN's mean miss was 2.55 eV (89%), with every sign right. Most of that miss is from two shifts in SiO₂ between forms of opposite charge, which it made about 2.5 times too large.", "known_error": "In our tests in r²SCAN, a cell about twice as large moved 35 shifts at 16 charged defects by a mean 0.02 eV (1.5% of their mean size) and at most 0.08, and 12 shifts at 6 neutral ones by a mean 0.04 eV (6%) and at most 0.15, at a deep defect in silicon. A cutoff of 600 eV with harder PAW files for the light elements moved 20 shifts by a mean 0.01 eV (0.7%). Like atoms' core levels in the perfect cells differ by up to 0.04 eV, and mostly by under 0.01, so a shift of under 0.1 eV means little. Searching 61 defects again, with three times the random moves, found a lower state at 7 of their 183 stable charges (4%).", "notes": ["With one k-point, atoms that should be alike beside a deep defect in silicon can differ in their places and shifts, and the most shifted of them is the one given. This host's narrow gap probably gives it the same error."], "lines": [{"line": "Sb 3d", "atom": "Sb1", "which": "the defect's own Sb", "neighbours_in_r²SCAN": "3 Ge at 2.61 to 2.62 Å and 1 N at 3.13 Å", "Bader_charge_in_r²SCAN_e": 0.03, "against": "the line of Sb_Ge(+1) in the same crystal", "shift_eV": {"r²SCAN": -1.0, "HSE06": -1.0, "PBEsol": -0.89}, "agreement_between_methods": "The three methods agree on the sign. They span 0.11 eV, or 11% of their mean size.", "parts_in_r²SCAN_eV": {"initial_state": -1.03, "screening": 0.03}, "alignment_and_images_included_in_r²SCAN_eV": -0.18, "reference_sites_in_r²SCAN": [{"neighbours": "4 Ge at 2.62 to 2.63 Å", "Bader_charge_e": -0.01}]}, {"line": "N 1s", "atom": "N2", "which": "the defect's own N", "neighbours_in_r²SCAN": "3 Ge at 1.94 to 1.95 Å", "Bader_charge_in_r²SCAN_e": -1.39, "against": "the line of N_Ge(-1) in the same crystal", "shift_eV": {"r²SCAN": 0.23, "HSE06": 0.24, "PBEsol": 0.2}, "agreement_between_methods": "The three methods agree on the sign. They span 0.04 eV, or 18% of their mean size.", "parts_in_r²SCAN_eV": {"initial_state": 0.2, "screening": 0.03}, "alignment_and_images_included_in_r²SCAN_eV": 0.16, "reference_sites_in_r²SCAN": [{"neighbours": "3 Ge at 1.94 to 1.95 Å", "Bader_charge_e": -1.38}]}, {"line": "Ge 2p", "atom": "Ge4", "which": "the Ge whose bonds the defect changes most, or one of several such, which is on or near a site of its own, 1.9 Å from the nearest part of the defect", "neighbours_in_r²SCAN": "1 N at 1.94 Å and 3 Ge at 2.44 to 2.53 Å", "Bader_charge_in_r²SCAN_e": 0.5, "against": "the line of Ge in the perfect crystal", "shift_eV": {"r²SCAN": 0.44, "HSE06": 0.48, "PBEsol": 0.39}, "agreement_between_methods": "The three methods agree on the sign. They span 0.09 eV, or 21% of their mean size.", "parts_in_r²SCAN_eV": {"initial_state": 0.33, "screening": 0.11}, "alignment_and_images_included_in_r²SCAN_eV": -0.01, "reference_sites_in_r²SCAN": [{"neighbours": "4 Ge at 2.45 Å", "Bader_charge_e": 0.0}]}], "structure_in_r²SCAN": {"shape": "One Sb lies on a 4-fold site of Ge, with 3 Ge at 2.61 to 2.62 Å and 1 N at 3.13 Å. One N lies 0.88 Å from a 4-fold site of Ge, with 3 Ge at 1.94 to 1.95 Å. Those two atoms are 3.13 Å apart.", "largest_force_eV_per_Å": 0.03, "triplet_above_the_closed_shell_at_this_structure_and_k_point_eV": 0.68, "references": {"N_Ge(-1)": "One N lies 0.86 Å from a 4-fold site of Ge, with 3 Ge at 1.94 to 1.95 Å.", "Sb_Ge(+1)": "One Sb lies on a 4-fold site of Ge, with 4 Ge at 2.62 to 2.63 Å."}, "primitive_cell_Å": ["0.0000 2.8289 -2.8289", "-2.8285 -2.8288 0.0000", "0.0000 2.8289 2.8289"], "supercell_matrix": [[3, 6, 3], [3, 0, 3], [3, 0, -3]], "nearest_image_Å": 17}, "run_times": ["r²SCAN relaxation in VASP, with core levels and a triplet's single point, 3 runs (216 atoms): 1,723 to 1,957 s each on 16 vCPUs (AMD EPYC, Intel Xeon).", "r²SCAN relaxation of the perfect cell in VASP, with core levels (216 atoms): 403 s on 16 vCPUs (AMD EPYC).", "r²SCAN single point in VASP, and its Bader charges in critic2, 4 runs (216 atoms): 751 to 1,128 s each on 16 vCPUs (AMD EPYC).", "r²SCAN single points without a core hole and with each, in VASP, from a semilocal warm-up, 5 runs (216 atoms): 804 to 2,583 s each on 16 vCPUs (AMD EPYC, Intel Xeon).", "HSE06 single point without a core hole, in VASP, from a semilocal warm-up, 6 runs (216 atoms): 1,335 to 2,902 s each on 16 vCPUs (AMD EPYC, Intel Xeon).", "HSE06 single point with a core hole, in VASP, from a semilocal warm-up, 6 runs (216 atoms): 1,995 to 3,916 s each on 16 vCPUs (AMD EPYC, Intel Xeon).", "PBEsol single points without a core hole and with each, in VASP, from a semilocal warm-up, 5 runs (216 atoms): 379 to 697 s each on 16 vCPUs (AMD EPYC, Intel Xeon).", "PBEsol single point without a core hole, in VASP, from a semilocal warm-up (216 atoms): 180 s on 16 vCPUs (AMD EPYC)."]}